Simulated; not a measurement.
{"formula": "HgCd3Cl8", "space_group": "R-3m", "property": "point defect", "of": {"defect": "interstitial H"}, "method": {"name": "r²SCAN+rVV10 supercell at one k-point, searched from several starting structures in PBEsol, corrected for its size, and set against HSE06's band edges", "program": "VASP 6.6.1, with our DFT code for the band edges and the permittivity, and pydefect 0.10.1 for the correction", "known_error": "Hydrogen's levels were 0.07 eV from measured ones on average in eight semiconductors, though in wide gaps it came out deep where a shallow state is also seen; formation energies were 0.5 eV off for Schottky and Frenkel pairs, nearly all in halides, and a like calculation of neutral oxygen vacancies was 0.8 eV off."}, "notes": ["Charges from +1 to −1 were calculated, in a supercell of 48 atoms whose images lie 10.6 Å apart. There, at one mean-value k-point, away from Γ, VASP relaxed eleven defect structures with PBEsol, and then, with r²SCAN+rVV10, the best at each charge that the defect held. A relaxation stops, often at its first step in the second functional, once it is predicted to gain under 4 meV more in the first or 8 meV in the second, and that gain is counted. One that runs out of steps may have up to 50 meV left. The size correction (after Kumagai and Oba) uses a static permittivity of 4.0 to 8.5 by axis.", "Only its likeliest places were calculated, so a lower one may have been missed. Only the nearest neighbours are listed, so longer bonds may be left out. HSE06 often makes so wide a gap too narrow, by a few tenths of an eV or, in the widest, by over 2 eV, so levels may lie further from one edge or both than is given, and one just inside the true gap may be missed. The edges' error also passes into the formation energies of charged states, and of those with a shallow or localised carrier.", "The remaining notes are on the crystal's structure and ground state.", "The gap of a halide in r²SCAN+rVV10 is typically 25 to 35% too narrow, by our tests."], "caution": "Some of these results are doubtful; see the notes after them.", "structure": {"cell": {"a": 7.7, "c": 17.432}, "sites": [["Hg", "3a", 0, 0, 0], ["Cd", "9e", 0.5, 0, 0], ["Cl", "6c", 0, 0, 0.2511], ["Cl", "18h", 0.1641, 0.8359, 0.5838]], "relaxed_in": "r²SCAN+rVV10", "starting_structure": "a calculated one from the Alexandria database"}, "values": {"host_band_gap_eV": 3.78, "stable_charges": [1, -1], "further_charges_may_be_stable": true, "transition_levels": [{"charges": "+1/-1", "above_valence_band_eV": 2.69, "below_conduction_band_eV": 1.08}], "formation_energy_with_fermi_level_at_valence_band_top_eV": {"+1": -0.8, "-1": 4.59}, "formation_energy_with_fermi_level_in_mid_gap_eV": 1.09, "growth_for_these_energies": {"favours_the_defect": "most", "chemical_potentials_from_elements_at_0_K_eV": {"H": -0.71}, "in_equilibrium_with": ["H₂ gas at 1000 K and 1 bar"]}}, "ground_state": {"method": "r²SCAN+rVV10", "program": "our DFT code", "energy_above_hull_meV_per_atom": 8, "magnetic_order": "none"}, "notes_on_the_results": {"notes": ["Aligned by the mean electrostatic potential, HSE06's valence-band top lies 0.55 eV below r²SCAN+rVV10's, and its conduction-band bottom 0.35 eV above r²SCAN+rVV10's, whose gap is 2.88 eV with the supercell's settings. These values leave out spin–orbit coupling, which narrows the ground state's gap by 0.04 eV. Unless it is said below, a deep level stays put while those edges move, so its depth changes by that edge's shift.", "The level (+1/−1) takes more than one electron at once, but there the charge 0 lies 0.05 eV higher with its electron self-trapped (and its self-interaction taken out), so near that a negative U isn't shown.", "At a charge of +1, it has 1 Cl at 1.40 Å. At a charge of −1, it has 1 Hg at 1.62 Å.", "The following capture's numbers are only for information, and aren't settled, since one of its two states is never stable. At a charge of 0 the defect can capture a hole from the valence-band top, which frees 2.75 eV. The atoms then move, by 4.8 amu^½ Å in mass-weighted distance, and give 1.06 eV to phonons, so the emission peaks at 1.68 eV. Of that relaxation, 0.22 eV is the correction for the cell's size, mostly for the ions' polarisation beyond it. The motion and its forces are only those within the cell. By the forces that set off that motion, the phonons' mean energy is 28 meV, and so the Huang–Rhys factor is 38. That makes the band 0.41 eV wide at half its height in the cold, and 0.58 eV at 300 K. The two states' parabolas cross 0.67 eV up, which is the classical barrier to capture without light. Any error in HSE06's gap passes into these energies. This capture is at the level (+1/0), 2.75 eV above the valence-band top and 1.03 eV below the conduction-band bottom. That isn't among the levels above, since the state at a charge of 0 misses being stable by 0.05 eV where it comes nearest. In that state the electron traps itself. 50% of its orbital is on one Hg, with 42% in all on five Cl nearby. The Hg's 6 bonds to Cl, of 2.62 to 2.85 Å, lengthen by between 0.16 and 0.30 Å. The Hg moves 0.20 Å relative to those neighbours.", "With the Fermi level at the valence-band top, the formation energy is 1.95 eV at a charge of 0. By these runs that charge is never stable.", "H₂ is taken as no richer than at 1000 K and 1 bar, and all else is at 0 K. Steam and hydrogen's other gaseous compounds are counted only as solids at 0 K, so in a crystal that hydrogen reduces easily the true formation energy is higher. With the Fermi level less than 0.80 eV above the valence-band top its energy is below zero, so it would form until it had pushed the Fermi level back."]}, "run_times": {"this_property": ["Our DFT code, r²SCAN single point, 2 runs (12 atoms): 9 s (50 k-points) and 17 s (5×5×5 k-mesh) on 4 vCPUs (Intel Xeon).", "Our DFT code, r²SCAN single point with band energies, 3 runs (12 atoms): from 5 s (50 k-points, bands at 4 k-points) to 10 s (50 k-points, bands at 49 k-points) on 4 vCPUs, summing to 23 s.", "Our DFT code, HSE06 single point with band energies (12 atoms, 50 k-points, bands at 1 k-point): 35 s on 16 vCPUs (AMD EPYC).", "Our DFT code, r²SCAN DFPT Γ-point phonons, permittivity and Born charges with their ground state (12 atoms, 4×4×4 k-mesh, further k-points of its own for the field's response): 29 s on 16 vCPUs (AMD EPYC).", "pydefect, finite-size charge corrections, 15 runs: 2 to 4 s each on 4 vCPUs, summing to 35 s.", "Its runs, timed or not, include those on the perfect crystal, and any on an element, but not those behind its hull of competing phases."]}}